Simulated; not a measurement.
{"formula": "SrB4O7", "space_group": "Pmn2_1", "property": "relaxed structure and ground state", "method": {"name": "BEEF-vdW", "program": "VASP 6.6.1", "in_general": "The crystal is relaxed with density functional theory in VASP, a plane-wave PAW code, using BEEF-vdW, a nonlocal van der Waals functional that was trained on molecules, solids and surfaces, with spin. DFT starts from a learned potential's guess (PET-MAD or PET-OMat) where that lies near the starting structure, and from the starting structure too where the guess goes far. A few collinear magnetic orders are tried wherever a moment survives, and the relaxation keeps the starting symmetry unless such an order lowers it. All this is at 0 K, for perfectly ordered crystals, without zero-point energy, spin–orbit coupling or a Hubbard U. VASP gives the energies, forces and stresses, and our own optimiser moves the atoms and the cell, with the stress corrected for the finite cutoff."}, "values": {"volume_Å3_per_atom": 8.66, "density_g_per_cm3": 3.88, "formation_energy_eV_per_atom": -2.585, "band_gap_eV": 7.37, "least_direct_gap_eV": 7.71, "magnetic_order": "none"}, "structure": {"cell": {"a": 10.831, "b": 4.476, "c": 4.287}, "sites": [["Sr", "2a", 0, 0.2097, 0], ["B", "4b", 0.1217, 0.6737, 0.474], ["B", "4b", 0.249, 0.8212, 1.0011], ["O", "2a", 0, 0.77, 0.5791], ["O", "4b", 0.1359, 0.7276, 0.1396], ["O", "4b", 0.1417, 0.3575, 0.5449], ["O", "4b", 0.2216, 0.869, 0.6436]], "relaxed_in": "BEEF-vdW", "starting_structure": "a measured one from the Crystallography Open Database", "before_relaxation": {"space_group": "Pmn2_1", "cell": {"a": 10.724, "b": 4.447, "c": 4.239}, "sites": [["Sr", "2a", 0, 0.212, 0], ["B", "4b", 0.122, 0.674, 0.469], ["B", "4b", 0.249, 0.821, 0.995], ["O", "2a", 0, 0.774, 0.576], ["O", "4b", 0.135, 0.726, 0.132], ["O", "4b", 0.141, 0.357, 0.541], ["O", "4b", 0.223, 0.868, 0.636]]}}, "measured": ["Measured at an unlisted temperature: a = 10.724 Å, b = 4.447 Å and c = 4.239 Å (Gaodeng Xuexiao Huaxue Xuebao 22, 154, 2001; COD 1532016). The relaxed volume is 2.8% larger. In the measured cell, the relaxed fractional coordinates put every atom within 0.03 Å of its measured place."], "notes_on_the_results": {"notes": ["Relaxed SrB₄O₇: space group Pmn2_1, 24 atoms in the primitive cell, 8.66 Å³ per atom, 3.88 g/cm³", "Neighbours: Sr has 15 O at 2.57 to 3.23 Å [1 more O at 3.53 Å]. B1 and B2 have 4 O at 1.42 to 1.58 Å. O1 has 2 B at 1.46 Å (129° apart) and 1 Sr at 2.67 Å. O2 and O3 have 2 B at 1.42 to 1.46 Å (123 to 129° apart) and 2 Sr at 2.57 to 2.87 Å. O4 has 3 B (1 at 1.55, 1 at 1.57 and 1 at 1.58 Å) and 1 Sr at 3.10 Å. The shortest Sr–B distance is 3.19 Å.", "Formation energy: −2.585 eV per atom, from fcc Sr (space group Fm-3m), α-rhombohedral B (space group R-3m) and O₂ molecules.", "Magnetism: no moments survive from a start with parallel spins.", "Band gap (BEEF-vdW): 7.37 eV, indirect, from a point near k = (0, 0.5, 0.42) to Γ. The least direct gap is 7.71 eV, at Γ. Here k is in the reciprocal axes of the conventional cell."]}, "run_times": {"this_calculation": ["VASP, BEEF-vdW single point, 2 runs (24 atoms): 2.0 min (100 k-points) and 2.5 min (24 k-points, spin-polarised, light settings) on 32 vCPUs (AMD EPYC).", "The learned potential PET-OMat, finite-difference Hessian to precondition DFT's relaxation (24 atoms): 22 s on 4 vCPUs (AMD EPYC).", "VASP, BEEF-vdW relaxation (24 atoms, 24 k-points, 5 steps): 4.6 min on 32 vCPUs (AMD EPYC).", "VASP, BEEF-vdW single point with band energies (24 atoms, 48 k-points, bands at 103 k-points): 2.7 min on 32 vCPUs (AMD EPYC).", "Together these used 6.3 vCPU-hours."]}}